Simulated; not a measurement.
{"formula": "La2Mg4RhAg", "space_group": "Amm2", "property": "orbital make-up of the electronic states", "method": {"name": "r²SCAN, with Löwdin's projections of the states", "program": "our DFT code", "known_error": "In our tests on 61 crystals, our DFT code and VASP agreed within 0.05 eV on a centre and 1 point on a share nine times in ten, but another choice of orbitals often changes a share by 10 to 60% of itself, and typically moves a centre by 0.1 eV, or by 0.3 for an early metal's d and 0.7 for a metal's p."}, "notes": ["Our DFT code projects the states on free atoms' orbitals, made orthogonal by Löwdin's method, and our own script averages over energy, so counts and shares are approximate.", "A shell's centre is the mean energy of the middle 80% of its filled states, over all its element's atoms, and its marks are the means around their 10% and 90% points. Its count includes its share of the bonds, so a formally empty shell has one too.", "Energies are from the Fermi level, and states are counted down to −12 eV, or −17 for La 5d. A shell may have gaps between its marks, so its centre is a mean and needn't be a level. Weight in a distant band can pull a mark far out, and the centre too.", "Densities of states are of both spins, and are converged to about 5%, except beside narrow peaks and in dips. Those at the Fermi level are averaged over about 0.1 eV, so beside a steep edge they take in its tail.", "The d shell of La is wide enough to take in part of the neighbours' states, so its weight in the filled states and at the Fermi level can be too high.", "The f shell of La is empty in the free atom, so its count is mixed in from other states, and its weight in the filled states and at the Fermi level depends much on the projection."], "caution": "Some of these results are doubtful; see the notes after them.", "values": {"filled_shells": {"La 5d": {"electrons_per_atom": 2.7, "centre_eV": -1.67, "lower_mark_eV": -4.0, "upper_mark_eV": -0.2}, "La 4f": {"electrons_per_atom": 0.2, "centre_eV": -1.39, "lower_mark_eV": -3.5, "upper_mark_eV": -0.2}, "Rh 4d": {"electrons_per_atom": 8.7, "centre_eV": -2.29, "lower_mark_eV": -3.0, "upper_mark_eV": -1.3}, "Ag 4d": {"electrons_per_atom": 9.8, "centre_eV": -5.51, "lower_mark_eV": -5.7, "upper_mark_eV": -5.2}}, "states_at_the_fermi_level_per_eV_per_atom": 0.52, "mean_states_per_eV_per_atom_in_ranges_from_the_fermi_level": {"−1.5 to 0 eV": 0.56, "−0.3 to 0 eV": 0.67, "0 to 0.3 eV": 0.49, "0 to 1.5 eV": 0.65}, "shares_at_the_fermi_level_percent": {"La 5d": 48, "Rh 4d": 7, "La 4f": 4, "Ag 4d": 1, "the rest": 40}, "states_at_the_fermi_level_per_eV_per_atom_of_its_element": {"La 5d": 1.0, "La 4f": 0.087, "Rh 4d": 0.3, "Ag 4d": 0.029}}, "structure": {"cell": {"a": 8.195, "b": 4.533, "c": 10.453}, "sites": [["La", "2a", 0, 0, 0], ["La", "2b", 0.5, 0, 0.108], ["Mg", "4c", 0.1879, 0, 0.7046], ["Mg", "4c", 0.2937, 0, 0.3929], ["Rh", "2a", 0, 0, 0.248], ["Ag", "2b", 0.5, 0, 0.8212]], "relaxed_in": "r²SCAN", "starting_structure": "a calculated one from the Open Quantum Materials Database"}, "ground_state": {"method": "r²SCAN", "program": "our DFT code", "energy_above_hull_meV_per_atom": 0, "magnetic_order": "none"}, "notes_on_the_results": {"notes": ["Within 1.5 eV of the Fermi level the density of states, per eV and atom and averaged over about 0.1 eV, is highest (1.00) at the upper end of that range. Within 1.5 eV of the Fermi level it is lowest (0.32) at −1.40 eV.", "The rest of the states lies in shells that aren't named, such as most elements' outer s, or in no orbital, as between the atoms. At the Fermi level it is so large that the named shells are a poor description. Most metals' empty p shells aren't projected on, so their neighbours' counts and shares take in part of that weight."]}, "run_times": {"this_property": ["Our DFT code, r²SCAN single point with density of states (8 atoms, 405 k-points, 2,048-point k-mesh for the density of states): 43 s on 16 vCPUs (AMD EPYC)."]}}